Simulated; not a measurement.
{"formula": "K4SnBr6", "space_group": "R-3c", "property": "spin–orbit splittings at the band edges", "method": {"name": "r²SCAN with spin–orbit coupling", "program": "dft", "known_error": "In our tests on 11 semiconductors with no atom heavier than tellurium, r²SCAN's split-off energies were typically 5% under the measured ones (in Carrier and Wei, arXiv:cond-mat/0403409), while its gaps are usually too narrow, and its spin splittings have had only one test against measurement (Sakano et al., arXiv:1205.3005)."}, "notes": ["The bands, and so the gap, were made self-consistent with spin–orbit coupling, with no atom moved.", "The crystal has an inversion, which with time reversal keeps every level twofold, so no band's spins are split.", "Coordinates of k are in the reciprocal axes of the conventional cell.", "The remaining notes are on the crystal's structure and ground state.", "The gap of a halide in r²SCAN+rVV10 is typically 25 to 35% too narrow, by our tests.", "With spin–orbit coupling a gap in r²SCAN+rVV10 is usually too narrow, so it needn't be nearer the real one than the gap without."], "structure": {"cell": {"a": 12.849, "c": 15.661}, "sites": [["K", "6a", 0, 0, 0.25], ["K", "18e", 0.3847, 0, 0.25], ["Sn", "6b", 0, 0, 0], ["Br", "36f", 0.0346, 0.2017, 0.3903]], "relaxed_in": "r²SCAN+rVV10", "starting_structure": "a calculated one from the Alexandria database"}, "values": {"r²SCAN_gap_without_the_coupling_eV": 3.61, "r²SCAN_gap_with_the_coupling_eV": 3.43, "valence_top_at": "near k = (0, 0, 1.37)", "conduction_bottom_at": "near k = (0, 0, 1.13)", "valence_spin_splitting_meV": 0, "valence_spin_splitting_coefficient_α_eV_Å": 0, "conduction_spin_splitting_meV": 0, "conduction_spin_splitting_coefficient_α_eV_Å": 0}, "ground_state": {"method": "r²SCAN+rVV10", "program": "dft", "energy_above_hull_meV_per_atom": 15, "magnetic_order": "none"}, "notes_on_the_results": {"notes": ["Without the coupling, neither edge is a threefold level that lies clear of the other bands, so no split-off energy is given."]}, "run_times": {"this_property": ["r²SCAN single point, 2 runs (22 atoms): 10 s (3×3×3 k-mesh) and 16 s (54 k-points) on 4 vCPUs (AMD EPYC).", "r²SCAN single point with band energies, 3 runs (22 atoms, 3×3×3 k-mesh): from 9 s (bands at 25 k-points) to 12 s (bands at 30 k-points) on 16 vCPUs (AMD EPYC), summing to 31 s.", "r²SCAN+SOC single point with band energies (22 atoms, 3×3×3 k-mesh, with a search for the band edges over many further k-points): 16 s on 16 vCPUs (AMD EPYC).", "Together these used 14 vCPU-minutes."]}}